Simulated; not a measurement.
{"formula": "LaAl3", "space_group": "P6_3/mmc", "property": "orbital make-up of the electronic states", "method": {"name": "r²SCAN, with Löwdin's projections of the states", "program": "our DFT code", "known_error": "In our tests on 61 crystals, our DFT code and VASP agreed within 0.05 eV on a centre and 1 point on a share nine times in ten, but another choice of orbitals often changes a share by 10 to 60% of itself, and typically moves a centre by 0.1 eV, or by 0.3 for an early metal's d and 0.7 for a metal's p."}, "notes": ["Our DFT code projects the states on free atoms' orbitals, made orthogonal by Löwdin's method, and our own script averages over energy, so counts and shares are approximate.", "A shell's centre is the mean energy of the middle 80% of its filled states, over all its element's atoms, and its marks are the means around their 10% and 90% points. Its count includes its share of the bonds, so a formally empty shell has one too.", "Energies are from the Fermi level, and states are counted down to −12 eV, or −17 for La 5d and Al 3p. A shell may have gaps between its marks, so its centre is a mean and needn't be a level. Weight in a distant band can pull a mark far out, and the centre too.", "Densities of states are of both spins, and are converged to about 5%, except beside narrow peaks and in dips. Those at the Fermi level are averaged over about 0.1 eV, so beside a steep edge they take in its tail.", "The rest of the states lies in shells that aren't named, such as most elements' outer s, or in no orbital, as between the atoms. Most metals' empty p shells aren't projected on, so their neighbours' counts and shares take in part of that weight.", "The d shell of La is wide enough to take in part of the neighbours' states, so its weight in the filled states and at the Fermi level can be too high.", "The f shell of La is empty in the free atom, so its count is mixed in from other states, and its weight in the filled states and at the Fermi level depends much on the projection."], "caution": "The crystal's structure or ground state is in some doubt; see the notes after the results.", "values": {"filled_shells": {"La 5d": {"electrons_per_atom": 2.5, "centre_eV": -1.79, "lower_mark_eV": -4.8, "upper_mark_eV": -0.4}, "La 4f": {"electrons_per_atom": 0.1, "centre_eV": -1.23, "lower_mark_eV": -3.8, "upper_mark_eV": -0.2}, "Al 3p": {"electrons_per_atom": 2.1, "centre_eV": -2.9, "lower_mark_eV": -8.3, "upper_mark_eV": -0.6}}, "states_at_the_fermi_level_per_eV_per_atom": 0.34, "mean_states_per_eV_per_atom_in_ranges_from_the_fermi_level": {"−1.5 to 0 eV": 0.63, "−0.3 to 0 eV": 0.35, "0 to 0.3 eV": 0.29, "0 to 1.5 eV": 0.38}, "shares_at_the_fermi_level_percent": {"Al 3p": 50, "La 5d": 38, "La 4f": 5, "the rest": 7}, "states_at_the_fermi_level_per_eV_per_atom_of_its_element": {"La 5d": 0.51, "La 4f": 0.068, "Al 3p": 0.22}}, "structure": {"cell": {"a": 6.73, "c": 4.57}, "sites": [["La", "2c", "1/3", "2/3", 0.25], ["Al", "6h", 0.8638, 0.7276, 0.25]], "relaxed_in": "r²SCAN", "starting_structure": "a calculated one from the Materials Project"}, "ground_state": {"method": "r²SCAN", "program": "our DFT code", "energy_above_hull_meV_per_atom": 0, "magnetic_order": "none"}, "notes_on_the_results": {"notes": ["Within 1.5 eV of the Fermi level the density of states, per eV and atom and averaged over about 0.1 eV, is highest (0.88) at −0.95 eV. It stays above half of that from −2.12 to −0.38 eV. Within 1.5 eV of the Fermi level it is lowest (0.18) at +0.60 eV.", "The remaining notes are on the crystal's structure and ground state.", "Learned potentials relaxed some other structures of this formula and put them higher, and DFT didn't calculate them, so one may still be lower."]}, "run_times": {"this_property": ["Our DFT code, r²SCAN single point with density of states (8 atoms, 288 k-points, 1,815-point k-mesh for the density of states): 23 s on 4 vCPUs (Intel Xeon)."]}}